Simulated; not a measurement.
{"formula": "Pt12InSn3", "space_group": "P4/mmm", "property": "plasma frequency and Fermi velocity", "method": {"name": "r²SCAN", "program": "The DFT code and BoltzTraP2 26.3.1", "known_error": "In our tests on 28 metals, its plasma frequencies missed the measured ones by 13% in the median and were mostly too high, most of all in the magnets Fe and FeSn, at 1.7 and 2.6 times the measured."}, "notes": ["BoltzTraP2 interpolated the bands from 540 irreducible k-points. The sums over the Fermi surface are at 300 K, without spin–orbit coupling. The plasma frequency is Drude's, unscreened. All electrons are taken to have one mean free path λ, which isn't calculated. Correlations that make electrons heavier are left out."], "structure": {"cell": {"a": 4.023, "c": 16.08}, "sites": [["Pt", "1a", 0, 0, 0], ["Pt", "1b", 0, 0, 0.5], ["Pt", "2g", 0, 0, 0.2511], ["Pt", "4i", 0, 0.5, 0.1252], ["Pt", "4i", 0, 0.5, 0.375], ["In", "1c", 0.5, 0.5, 0], ["Sn", "1d", 0.5, 0.5, 0.5], ["Sn", "2h", 0.5, 0.5, 0.2474]], "relaxed_in": "r²SCAN", "starting_structure": "a calculated one from the Alexandria database"}, "values": {"plasma_frequency_eV": 2.24, "rms_fermi_velocity_1e5_m_per_s": 2.85, "resistivity_times_mean_free_path_1e-16_ohm_m2": 30.1, "lowest_plasma_frequency_eV": 1.99, "highest_plasma_frequency_eV": 2.35, "resistivity_times_mean_free_path_along_best_axis_1e-16_ohm_m2": 27.6, "resistivity_times_mean_free_path_along_worst_axis_1e-16_ohm_m2": 36.6}, "ground_state": {"method": "r²SCAN", "program": "dft", "energy_above_hull_meV_per_atom": 0, "magnetic_order": "none"}, "notes_on_the_results": {"notes": ["The plasma frequency is 2.35 eV in the ab plane and 1.99 along c, with a root mean square of 2.24. On their own k-mesh, these sums have 0.38 states per eV and atom at the Fermi level.", "The resistivity times λ is 27.6 × 10⁻¹⁶ Ω m² in the ab plane and 36.6 along c, with a harmonic mean of 30.1."]}, "run_times": {"this_property": ["r²SCAN single point with band energies, 7 runs (16 atoms, 196 k-points): from 10 s (bands at 40 k-points) to 1.7 min (bands at 320 k-points) on 16 vCPUs, summing to 4.5 min.", "BoltzTraP2, band interpolation and Boltzmann transport, 4 runs (16 atoms, 9 bands): from 3 s (207 irreducible k-points) to 5 s (90 irreducible k-points) on 4 vCPUs (AMD EPYC), summing to 16 s.", "Together these used 73 vCPU-minutes."]}}